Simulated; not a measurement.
{"formula": "C13H13ClCuN2O2", "space_group": "P-1", "property": "relaxed structure and formation energy", "method": {"name": "r²SCAN+rVV10", "program": "dft", "known_error": "On molecular and organic crystals with hydrogen in our tests, none with a Hubbard U, it put 14 formation energies 0.1 eV per atom below their measured enthalpies, and made volumes 5% too small, on average. Its competing phases and elements may have used any of our builds. Put on one zero, their energies agreed within 0.13 meV per atom in nine of ten, but about one magnetic run in fifty ended in another state."}, "notes": ["The hull is built from a list of measured and predicted phases of these elements, in the same method. Most of those were relaxed by a learned potential and then loosely by DFT, which in a few left the potential's cell as it was.", "In our tests the cohesive energies of 22 transition metals missed by 0.4 eV per atom on average, and a compound carries its elements' errors in proportion.", "The formation energy leaves out zero-point energy, which matters with so much hydrogen.", "The cohesive energy is relative to free atoms, and not to free molecules.", "An organic compound can lie far above the hull and still keep, since its bonds change only over high barriers.", "The groups are judged by their atoms' distances, and leave out bonds to metals.", "A label such as N1 counts that element's sites, in the structure's order.", "The formation energy is relative to N₂ molecules, H₂ molecules, fcc Cu, graphite, O₂ molecules and Cl₂ molecules.", "Our list of phases has no other structure of this formula, so none was compared.", "r²SCAN binds monovalent Cu in oxides too weakly against divalent Cu and the metal, by about 0.1 eV for each Cu atom in our test against measurement. So it makes Cu₂O unstable against CuO and Cu, though the real one is stable. r²SCAN binds monovalent Cu in halides too weakly against divalent Cu and the metal, by 0.3 to 0.5 eV for each Cu atom in our tests against measurement. So it makes the real CuCl, CuBr and CuI unstable, and halides with less Cu too stable.", "Without a U, the gap in r²SCAN+rVV10 of a compound with moments on an open d shell can be several times too narrow.", "r²SCAN+rVV10 can choose the wrong magnetic order, or give one to a crystal that really has none."], "caution": "Some of these results are doubtful; see the notes after them.", "structure": {"cell": {"a": 6.734, "b": 9.023, "c": 10.279, "alpha": 99.89, "beta": 98.43, "gamma": 92.45}, "sites": [["N", "2i", 0.1505, 0.346, 0.239], ["N", "2i", 0.2233, 0.4245, 0.0211], ["H", "2i", 0.0554, 0.1457, 0.47], ["H", "2i", 0.0981, 0.4085, 0.4318], ["H", "2i", 0.095, 0.9313, 0.2846], ["H", "2i", 0.1653, -0.0063, 0.0684], ["H", "2i", 0.2273, 0.1989, 0.9278], ["H", "2i", 0.262, -0.0152, 0.6107], ["H", "2i", 0.2872, 0.3233, 0.7631], ["H", "2i", 0.354, 0.8798, 0.9193], ["H", "2i", 0.3763, 0.4962, 0.6123], ["H", "2i", 0.4027, 0.1554, 0.6058], ["H", "2i", 0.4043, 0.7714, 0.6921], ["H", "2i", 0.4533, 0.8499, 0.1761], ["H", "2i", 0.5255, 0.9873, 0.6143], ["Cu", "2i", 0.2058, 0.5491, 0.1919], ["C", "2i", 0.088, 0.1652, 0.3741], ["C", "2i", 0.111, 0.3134, 0.3541], ["C", "2i", 0.1072, 0.0479, 0.2711], ["C", "2i", 0.1468, 0.0821, 0.1503], ["C", "2i", 0.1658, 0.2322, 0.1366], ["C", "2i", 0.2072, 0.2805, 0.0154], ["C", "2i", 0.2671, 0.5054, 0.9251], ["C", "2i", 0.285, 0.6636, 0.9733], ["C", "2i", 0.3004, 0.4445, 0.796], ["C", "2i", 0.3364, 0.7586, 0.8865], ["C", "2i", 0.3501, 0.5408, 0.7126], ["C", "2i", 0.3659, 0.697, 0.7583], ["C", "2i", 0.4033, 0.0523, 0.6486], ["O", "2i", 0.2551, 0.7153, 0.0964], ["O", "2i", 0.4241, 0.0837, 0.7901], ["Cl", "2i", 0.2011, 0.6898, 0.3882]], "relaxed_in": "r²SCAN+rVV10", "before_relaxation": {"source": "a measured one from the Crystallography Open Database", "space_group": "P-1", "cell": {"a": 6.92, "b": 9.226, "c": 10.5, "alpha": 100.53, "beta": 97.8, "gamma": 92.59}, "sites": [["N", "2i", 0.153, 0.3568, 0.2357], ["N", "2i", 0.2258, 0.4308, 0.0224], ["H", "2i", 0.0674, 0.1612, 0.4478], ["H", "2i", 0.0958, 0.4008, 0.4161], ["H", "2i", 0.1048, 0.9691, 0.2806], ["H", "2i", 0.1671, 0.0228, 0.0806], ["H", "2i", 0.228, 0.221, 0.949], ["H", "2i", 0.2601, 0.0013, 0.6256], ["H", "2i", 0.2922, 0.3471, 0.7729], ["H", "2i", 0.3449, 0.857, 0.9158], ["H", "2i", 0.3724, 0.5021, 0.6348], ["H", "2i", 0.3831, 0.1475, 0.6231], ["H", "2i", 0.3936, 0.7559, 0.7074], ["H", "2i", 0.483, 0.866, 0.187], ["H", "2i", 0.4849, 0.9987, 0.619], ["Cu", "2i", 0.2037, 0.5574, 0.1892], ["C", "2i", 0.0941, 0.1804, 0.3678], ["C", "2i", 0.1124, 0.3241, 0.3483], ["C", "2i", 0.1153, 0.0664, 0.2687], ["C", "2i", 0.153, 0.0984, 0.1499], ["C", "2i", 0.1692, 0.2442, 0.1365], ["C", "2i", 0.2104, 0.291, 0.0167], ["C", "2i", 0.2692, 0.5093, 0.9267], ["C", "2i", 0.2845, 0.6639, 0.9742], ["C", "2i", 0.3022, 0.449, 0.8013], ["C", "2i", 0.3331, 0.7549, 0.8883], ["C", "2i", 0.3497, 0.5412, 0.7191], ["C", "2i", 0.3633, 0.6939, 0.7635], ["C", "2i", 0.3849, 0.0557, 0.6539], ["O", "2i", 0.2539, 0.7162, 0.0952], ["O", "2i", 0.4236, 0.0842, 0.7911], ["Cl", "2i", 0.1895, 0.6974, 0.3799]]}}, "values": {"formation_energy_eV_per_atom": -0.171, "energy_above_hull_meV_per_atom": 229, "cohesive_energy_eV_per_atom": 4.9, "band_gap_eV": 1.48, "gap_is_direct": true, "least_direct_gap_eV": 1.48, "density_g_per_cm3": 1.8, "volume_Å3_per_atom": 9.49, "magnetic_order": "antiferromagnetic", "kind_of_order_is_decided_in_this_method": false, "net_moment_μB_per_formula_unit": 0.0, "covalent_groups_of_non_metals_per_formula_unit": {"C12H9N2O": 1, "CH4O": 1}, "dimensions_of_bonding": 0, "is_polar": false, "nearest_neighbours_Å": {"H–O": 0.98, "H–C": 1.08, "N–C": 1.29, "C–O": 1.32, "N–Cu": 1.94, "Cu–Cl": 2.2}, "neighbours": {"N1 and N2": "2 C at 1.29 to 1.38 Å (119 to 129° apart) and 1 Cu at 1.94 to 2.01 Å", "H1, H2, H3, H4, H5, H6, H7, H8, H9, H10, H11 and H13": "1 C at 1.08 to 1.10 Å", "H12": "1 O at 0.98 Å, facing 1 O at 1.77 Å (O–H···O 171°)", "Cu": "2 N at 1.94 and 2.01 Å, 1 O at 1.97 Å and 1 Cl at 2.20 Å [CuN₂OCl square, angles 81 to 99°]", "C1, C3, C4, C9, C10, C11 and C12": "1 H at 1.08 to 1.09 Å and 2 C at 1.38 to 1.41 Å (C–C–C 119 to 122°)", "C2 and C6": "1 H at 1.08 to 1.09 Å, 1 N at 1.29 to 1.33 Å and 1 C at 1.39 to 1.45 Å (N–C–C 115 to 122°)", "C5 and C7": "1 N at 1.36 to 1.38 Å and 2 C at 1.39 to 1.45 Å", "C8": "1 O at 1.32 Å and 2 C at 1.41 and 1.42 Å", "C13": "3 H (1 at 1.09 and 2 at 1.10 Å) and 1 O at 1.42 Å", "O1": "1 C at 1.32 Å and 1 Cu at 1.97 Å (C–O–Cu 111°)", "O2": "1 H at 0.98 Å and 1 C at 1.42 Å", "Cl": "1 Cu at 2.20 Å"}, "lowest_mixture_of_other_formulas": [{"formula": "C", "share_of_atoms": 0.391}, {"formula": "NH3·H2O", "space_group": "Pbca", "share_of_atoms": 0.219, "formation_energy_eV_per_atom": -0.675}, {"formula": "NH4Cl", "space_group": "P-43m", "share_of_atoms": 0.188, "formation_energy_eV_per_atom": -0.706, "structure_is_from": "the Materials Project"}, {"formula": "H2O", "space_group": "R-3", "share_of_atoms": 0.094, "formation_energy_eV_per_atom": -1.067, "structure_is_from": "the Materials Project"}, {"formula": "CH4", "space_group": "I-43m", "share_of_atoms": 0.078, "formation_energy_eV_per_atom": -0.258, "structure_is_from": "the Materials Project"}, {"formula": "Cu", "share_of_atoms": 0.031}], "energy_above_that_mixture_meV_per_atom": 229}, "measured": ["Measured at 298 K: a = 6.920 Å, b = 9.226 Å, c = 10.500 Å, α = 100.53°, β = 97.80° and γ = 92.59° (Das et al., Crystal Growth & Design, 2006; COD 4511529). The relaxed volume is 6.8% smaller. In the measured cell, the relaxed fractional coordinates put every atom but H within 0.19 Å of its measured place, and every H within 0.37 Å. A measured place of H is often rough, above all where it was found with X-rays, which hardly see H and put it too near the atom that it is bonded to."], "notes_on_the_results": {"notes": ["DFT reaches this structure both by itself and after a learned potential has taken the relaxation's first steps. No distortion of lower symmetry was looked for, except any that an order of spins or orbitals brings, so the crystal may be unstable against one.", "The lowest orders that were compared lie within 1 meV per magnetic atom of each other, so in this method the crystal would order only below about 10 K, if at all, unless other pairs of spins couple more strongly.", "Its volume ends 7% smaller than in the measured structure from which it began. The calculation leaves out thermal and zero-point expansion.", "The strongest bonds, judged by their lengths, form separate CuC₁₂ON₂H₉Cl and CH₄O groups, and the shortest contact between those is H–O at 1.77 Å. Between atoms other than H it is O–O at 2.74 Å.", "The magnetic order is undecided, since the lowest states are too close to rank with confidence.", "The band gap is direct, at Γ."]}, "run_times": {"relaxation_and_ground_state": ["The learned potential PET-MAD, first guess at the structure, which DFT may not use (64 atoms): 50 s on 4 vCPUs (AMD EPYC).", "r²SCAN+rVV10 single point, 24 runs: from 8 s (64 atoms, 12 k-points, light settings) to 25 s (64 atoms, 12 k-points, spin-polarised, light settings) on 16 vCPUs, summing to 7.0 min.", "r²SCAN+rVV10 relaxation, 5 runs (64 atoms, spin-polarised): from 19 s (18 k-points, 2 steps) to 1.7 min (72 k-points, 2 steps) on 16 vCPUs, summing to 5.0 min.", "r²SCAN+rVV10 single point with band energies, 2 runs (64 atoms, 72 k-points, spin-polarised): 87 s (bands at 52 k-points) and 1.7 min (bands at 76 k-points) on 16 vCPUs (AMD EPYC).", "Together these used 4.1 vCPU-hours."]}}